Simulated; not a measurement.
{"formula": "Sr2NiZn4Ga3", "space_group": "P-4m2", "property": "relaxed structure and formation energy", "method": {"name": "r²SCAN", "program": "dft", "known_error": "On alloys and other crystals with few anions or none in our tests, it missed measured formation enthalpies by 0.05 eV per atom and volumes by 1.5% on average. Its competing phases and elements may have used any of our builds. Put on one zero, their energies agreed within 0.13 meV per atom in nine of ten, but about one magnetic run in fifty ended in another state."}, "notes": ["A learned potential took the relaxation's first steps, and DFT finished it. No distortion of lower symmetry was looked for, except any that an order of spins or orbitals brings, so the crystal may be unstable against one.", "The hull is built from a list of measured and predicted phases of these elements, in the same method. Most of those were relaxed by a learned potential and then loosely by DFT, which in a few left the potential's cell as it was.", "In our tests the cohesive energies of 22 transition metals missed by 0.4 eV per atom on average, and a compound carries its elements' errors in proportion.", "The states at the Fermi level are averaged over about 0.1 eV.", "A label such as Zn1 counts that element's sites, in the structure's order.", "Our list of phases has no other structure of this formula, so none was compared."], "structure": {"cell": {"a": 4.303, "c": 10.524}, "sites": [["Sr", "2g", 0, 0.5, 0.2438], ["Ni", "1a", 0, 0, 0], ["Zn", "1c", 0.5, 0.5, 0.5], ["Zn", "1d", 0, 0, 0.5], ["Zn", "2g", 0, 0.5, 0.8817], ["Ga", "1b", 0.5, 0.5, 0], ["Ga", "2g", 0, 0.5, 0.6353]], "relaxed_in": "r²SCAN", "before_relaxation": {"source": "a calculated one from the Alexandria database", "space_group": "P-4m2", "cell": {"a": 4.385, "c": 10.508}, "sites": [["Sr", "2g", 0, 0.5, 0.2434], ["Ni", "1a", 0, 0, 0], ["Zn", "1c", 0.5, 0.5, 0.5], ["Zn", "1d", 0, 0, 0.5], ["Zn", "2g", 0, 0.5, 0.8824], ["Ga", "1b", 0.5, 0.5, 0], ["Ga", "2g", 0, 0.5, 0.6353]]}}, "values": {"formation_energy_eV_per_atom": -0.322, "energy_above_hull_meV_per_atom": 86, "cohesive_energy_eV_per_atom": 2.59, "band_gap_eV": 0.0, "states_at_fermi_level_per_eV_per_atom": 0.39, "unenhanced_sommerfeld_coefficient_mJ_per_K2_per_mol_of_atoms": 0.92, "density_g_per_cm3": 6.0, "volume_Å3_per_atom": 19.49, "magnetic_order": "none", "dimensions_of_bonding": 3, "is_polar": false, "nearest_neighbours_Å": {"Ni–Zn": 2.49, "Zn–Ga": 2.49, "Sr–Ga": 3.3}, "neighbours": {"Sr": "6 Ga (4 at 3.30 and 2 at 3.35 Å), 8 Zn (4 at 3.32 and 4 at 3.45 Å) and 2 Ni at 3.35 Å", "Ni": "4 Zn at 2.49 Å, 4 Ga at 3.04 Å and 4 Sr at 3.35 Å", "Zn1 and Zn2": "4 Ga at 2.58 Å, 4 Zn at 3.04 Å and 4 Sr at 3.45 Å [distorted cuboctahedron]", "Zn3": "2 Ni at 2.49 Å, 3 Ga (2 at 2.49 and 1 at 2.59 Å) and 4 Sr at 3.32 Å", "Ga1": "4 Zn at 2.49 Å, 4 Ni at 3.04 Å and 4 Sr at 3.35 Å", "Ga2": "5 Zn (4 at 2.58 and 1 at 2.59 Å) and 4 Sr at 3.30 Å"}, "lowest_mixture_of_other_formulas": [{"formula": "SrZn5", "space_group": "Pnma", "share_of_atoms": 0.431, "formation_energy_eV_per_atom": -0.26, "structure_is_from": "the Materials Project"}, {"formula": "SrNi2Ga3", "space_group": "Cmcm", "share_of_atoms": 0.3, "formation_energy_eV_per_atom": -0.506, "structure_is_by_analogy": true}, {"formula": "SrGa2", "space_group": "P6/mmm", "share_of_atoms": 0.225, "formation_energy_eV_per_atom": -0.602, "structure_is_from": "the Materials Project"}, {"formula": "Sr4Zn51", "space_group": "R-3", "share_of_atoms": 0.044, "formation_energy_eV_per_atom": -0.219, "structure_is_from": "the Materials Project"}], "energy_above_that_mixture_meV_per_atom": 86}, "notes_on_the_results": {"notes": ["The formation energy is relative to fcc Sr (ferromagnetic in r²SCAN, unlike the real metal; the moments lower that metal by about 8 meV per Sr atom), ferromagnetic fcc Ni, hcp Zn and α-Ga.", "No lower state came from starting with parallel or opposed spins. The first, coarse run had moments, which died in the relaxation."]}, "run_times": {"relaxation_and_ground_state": ["The learned potential PET-OMat, first guess at the structure, which DFT may not use (10 atoms): 8 s on 4 vCPUs (AMD EPYC).", "r²SCAN single point, 9 runs (10 atoms): from 15 s (196 k-points, light settings) to 44 s (192 k-points, spin-polarised, light settings) on 4 vCPUs (Intel Xeon), summing to 4.0 min.", "r²SCAN single point, 3 runs (20 atoms, spin-polarised, light settings): from 12 s (98 k-points) to 36 s (128 k-points) on 16 vCPUs, summing to 68 s.", "r²SCAN relaxation, 2 runs (10 atoms, 196 k-points, spin-polarised, 5 steps): 27 to 31 s each on 16 vCPUs (Intel Xeon).", "r²SCAN single point with band energies (10 atoms, 256 k-points, bands at 115 k-points): 18 s on 16 vCPUs (Intel Xeon).", "Together these used 55 vCPU-minutes."]}}